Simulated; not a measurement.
{"formula": "Ba3V2O7", "space_group": "I4/mmm", "property": "refractive index and optical absorption", "method": {"name": "r²SCAN+U by independent particles, moved to HSE06's gap, without excitons, local fields, phonons or spin–orbit coupling", "program": "dft", "known_error": "We have no test on magnets, and in our tests on 54 other crystals with direct gaps over 1.2 eV, it missed the refractive index measured below the gap by 3% on average."}, "notes": ["HSE06 can hold up moments and open a false gap in a compound that is really a metal, as many with one d electron or a mixed valence are.", "The onsets share the error of HSE06's gap. In our tests on seven magnetic oxides of Ti or V, HSE06's gap was 0.9 to 2.2 eV wider than the measured one.", "The remaining notes are on the crystal's structure and ground state.", "r²SCAN+U can choose the wrong magnetic order, or give one to a crystal that really has none.", "A U can give moments to a compound with one d electron that really has none, as it does the metal SrVO₃, and VO₂, whose ions really pair."], "caution": "Some of these results are doubtful; see the notes after them.", "values": {"refractive_index_at_long_wavelengths": 2.21, "electronic_permittivity": 4.88, "refractive_index_at_589_nm": 2.3, "refractive_index_at_589_nm_by_polarisation": {"across c": 2.24, "along c": 2.41}, "birefringence_at_long_wavelengths": 0.146, "birefringence_at_589_nm": 0.172, "abbe_number": null, "onset_of_direct_absorption_at_1_per_μm_eV": 3.72, "onset_above_band_gap_eV": 1.55, "onset_of_direct_absorption_at_10_per_μm_eV": 3.84, "direct_absorption_at_589_nm_per_μm": 0, "efficiency_of_an_ideal_solar_cell_0.5_μm_thick_by_direct_absorption_percent": 3.0}, "structure": {"cell": {"a": 4.03, "c": 20.74}, "sites": [["Ba", "2a", 0, 0, 0], ["Ba", "4e", 0, 0, 0.1796], ["V", "4e", 0, 0, 0.4054], ["O", "2b", 0, 0, 0.5], ["O", "4e", 0, 0, 0.3169], ["O", "8g", 0, 0.5, 0.0938]], "relaxed_in": "r²SCAN+U (U = 1 eV on V)", "starting_structure": "a calculated one from the Open Quantum Materials Database"}, "ground_state": {"method": "r²SCAN+U", "program": "dft", "energy_above_hull_meV_per_atom": 52, "magnetic_order": "antiferromagnetic"}, "notes_on_the_results": {"notes": ["Every transition is moved up by 1.50 eV, which makes the least direct gap 2.26 eV, as in HSE06. The band gap in HSE06 is 2.17 eV, and without phonons nothing is absorbed between the two.", "The transition across r²SCAN+U's least direct gap is forbidden or nearly so: its Kane energy 2|p|²/m is under 0.01 eV. The first transition at that point whose mean Kane energy is 1 eV or more lies 2.04 eV higher.", "Direct absorption that is under 1 per μm, but can still matter in a thick piece, begins at the least direct gap of 2.26 eV.", "The polarisations' onsets lie close together: their spread, from where one reaches 1 per μm to where all do, is 0.07 eV.", "Up to 9 eV, the mean ε₂, smoothed, has peaks of 6.1 at 4.8 eV, 5.0 at 5.9 eV, 3.7 at 7.1 eV and 4.3 at 8.0 eV.", "The mean index rises by 0.0695 from 656 to 486 nm, for an Abbe number of 18.7, which doesn't count, since the crystal absorbs at or near those wavelengths.", "Sunlight (AM1.5G) offers 11.2 mA/cm² above the band gap of 2.17 eV, of which a film 500 nm thick on a mirror, with no reflection at its front, absorbs 1.8 by direct transitions. With only the radiative loss of a perfect absorber with that gap, a film's efficiency would be 3.0%. That is as uncertain as the absorption near the edge.", "The shift exceeds the gap that it corrects, so the strength of the absorption near the edge is uncertain. Where that absorption is strong, the index is uncertain too, even at long wavelengths. In a magnet one shift for all transitions is crude, and those within an ion's own shell, which colour many such crystals, are missing.", "The remaining notes are on the crystal's structure and ground state.", "The lowest calculated mixture of competing phases rests on the fitted energy of V, with which that metal's compounds are usually off by 0.1 eV for each of its atoms, and seldom by over 0.3. Alloys and other metal-rich compounds of V are left out in r²SCAN+U, and one of them might lower the mixture."]}, "run_times": {"this_property": ["HSE06 single point with band energies (24 atoms, 20 k-points, bands at 4 k-points, spin-polarised): 61 s on 16 vCPUs (AMD EPYC).", "r²SCAN+U single point with independent-particle optics, 2 runs (24 atoms, 128 k-points, spin-polarised): 62 s (1 k-point for the optics, 81 empty bands) and 29 min (123 empty bands) on 16 vCPUs (AMD EPYC).", "Together these used 8.4 vCPU-hours."]}}